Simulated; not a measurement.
{"formula": "InAlP2", "space_group": "P-4m2", "property": "point defect", "of": {"defect": "Mg on In's site"}, "method": {"name": "DD-RSH-CAM supercell at one k-point, with the atoms relaxed from where r²SCAN left them after a search in PBEsol, and corrected for its size, with r²SCAN's changes of energy in a larger supercell of 96 atoms", "program": "VASP 6.6.1, with our DFT code for the band gap and the permittivities, and pydefect 0.10.1 for the correction", "known_error": "Four deep acceptors' levels were 0.4 to 1.2 eV deeper than measured; those tests had no larger supercell and no relaxation in the hybrid."}, "notes": ["Charges from +1 to −1 were calculated, in a supercell of 48 atoms whose images lie 10.6 Å apart. There, at one mean-value k-point, away from Γ, VASP relaxed eight defect structures with PBEsol, and then, with r²SCAN, the best at each charge that the defect held. A relaxation stops, often at its first step in the second functional, once it is predicted to gain under 4 meV more in the first or 8 meV in the second, and that gain is counted. One that runs out of steps may have up to 50 meV left. The size correction (after Kumagai and Oba) uses a static permittivity of 10.9.", "VASP then relaxed the perfect cell and three of the defect's structures in DD-RSH-CAM, on the same lattice. The perfect cell's atoms moved by up to 0.01 Å, which gained 0.00 eV, and the defect's structures were given the same moves beforehand. The valence-band top is the perfect cell's highest level, moved by r²SCAN's step from its k-point to the true top, and the gap of 2.4 eV is DD-RSH-CAM's by our DFT code. DD-RSH-CAM's share of exact exchange falls from 100% at short range to 12% at long range, which is the inverse of the crystal's electronic permittivity, and is half way between at 0.4 Å.", "The remaining notes are on the crystal's structure and ground state.", "The gap in r²SCAN is typically 20 to 30% too narrow, by our tests."], "caution": "Some of these results are doubtful; see the notes after them.", "structure": {"cell": {"a": 4.017, "c": 5.693}, "sites": [["In", "1a", 0, 0, 0], ["Al", "1c", 0.5, 0.5, 0.5], ["P", "2g", 0, 0.5, 0.2725]], "relaxed_in": "r²SCAN", "starting_structure": "a calculated one, made by putting other elements into a structure from the Materials Project or the Crystallography Open Database and relaxing it with the learned potential PET-OMat"}, "values": {"stable_charges": null, "transition_levels": null}, "ground_state": {"method": "r²SCAN", "program": "our DFT code", "energy_above_hull_meV_per_atom": 14, "magnetic_order": "none"}, "notes_on_the_results": {"notes": ["With r²SCAN, VASP also relaxed the states that are stable or nearly so in a larger supercell, of 96 atoms whose images lie 13.9 Å apart, and corrected them likewise. That changed their energies by −0.13 eV at 0 and 0.00 eV at −1. DD-RSH-CAM wasn't run in that cell, and its energies at those charges are given the same changes.", "Its levels in DD-RSH-CAM aren't settled, since at a charge of 0 a carrier has a wide orbital, which in so small a cell gains up to 0.2 eV too much by exchange with itself.", "Counting from the valence-band top, the study from r²SCAN's energies, in HSE06's gap of 2.3 eV, has (0/−1) at 0.07 eV. That puts (0/−1) 2.20 eV below HSE06's conduction-band bottom.", "These further numbers aren't settled. By DD-RSH-CAM's own states, at +1, 0 and −1, (0/−1) lies 0.35 eV above the valence-band top. The energy of so spread a hole depends on the cell. At its one k-point, the perfect crystal's highest filled level lies 0.38 eV below the valence-band top, and the hole gains up to 0.21 eV by exchange with itself.", "The remaining notes are on the crystal's structure and ground state.", "Another structure of this formula, one from Alexandria in space group I-42d, lies 14 meV per atom below the crystal."]}, "run_times": {"this_property": ["Our DFT code, r²SCAN DFPT permittivity and Born charges with their ground state (4 atoms, 150 k-points, 700-point k-mesh for the density and further k-points of its own for the field's response): 20 s on 4 vCPUs (AMD EPYC).", "Our DFT code, RPA@r²SCAN dielectric matrix at one q-point with its ground state (4 atoms, 4 k-points, 824 empty bands, 150 eV screening cutoff): 8 s on 4 vCPUs (AMD EPYC).", "Our DFT code, DD-RSH-CAM single point (4 atoms, 108 k-points): 12 s on 16 vCPUs (AMD EPYC).", "Our DFT code, DD-RSH-CAM's screened stand-in single point with band energies (4 atoms, 108 k-points, bands at 2 k-points): 17 s on 16 vCPUs (AMD EPYC).", "Our DFT code, r²SCAN single point (4 atoms, 96 k-points): 8 s on 4 vCPUs (Intel Xeon Platinum 8259CL).", "Our DFT code, HSE06 single point with band energies (4 atoms, 108 k-points, bands at 2 k-points): 9 s on 16 vCPUs (AMD EPYC).", "Our DFT code, r²SCAN single point with band energies (4 atoms, 245 k-points, bands at 4 k-points): 7 s on 4 vCPUs (AMD EPYC 7R43).", "Our DFT code, r²SCAN DFPT Γ-point phonons, permittivity and Born charges with their ground state (4 atoms, 150 k-points, 700-point k-mesh for the density and further k-points of its own for the field's response): 51 s on 4 vCPUs (Intel Xeon).", "pydefect, finite-size charge corrections, 10 runs: 2 s each on 4 vCPUs (AMD EPYC), summing to 20 s.", "Its runs, timed or not, include those on the perfect crystal, and the semilocal search for the defect's structures."]}}